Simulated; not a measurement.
{"formula": "Cs2SiSe4", "space_group": "C2/m", "property": "Seebeck coefficient against doping and temperature", "of": {"carriers": "holes"}, "method": {"name": "Boltzmann equation at a constant relaxation time, on r²SCAN's bands with spin–orbit coupling and without rVV10", "program": "The DFT code and BoltzTraP2 26.3.1", "known_error": "In our only tests with gaps over 1 eV in r²SCAN, on three oxides and TiCoSb, whose gaps reach 2.2 eV, it fell short of all 14 measured coefficients, typically by a third. Our checks add no k-points between the lines that a note describes, so a value can occasionally be off by several times what they show, above all where many bands cross near an edge, as in a supercell."}, "notes": ["Each mass is that of one parabolic band with as many holes and the same conductivity or Seebeck coefficient.", "While one sign of carrier conducts, the coefficient depends on how the relaxation time changes with energy, and not on its length. The second set of values has scattering in proportion to the density of states, which in doped crystals missed measurements by more, nearly always falling short, and sometimes had the wrong sign.", "The highest power factor is sought among the dopings of 10¹⁷ to 10²¹ per cm³ that give the coefficient the carriers' own sign, and leave the Fermi level within 0.5 eV of the gap.", "Doping only moves the Fermi level in the static crystal's bands, which is crude at 10²¹ per cm³. Phonon drag and polarons are left out, and whether the crystal can be so doped or so heated isn't calculated.", "The remaining notes are on the crystal's structure and ground state.", "The gap in r²SCAN+rVV10 is typically 20 to 30% too narrow, by our tests."], "caution": "Some of these results are doubtful; see the notes after them.", "values": {"net_doping_per_cm3": [1e+18, 1e+19, 1e+20, 1e+21], "seebeck_coefficient_microvolt_per_K": {"300 K": [610, 412, 218, 43], "600 K": [672, 474, 276, 85], "900 K": [711, 513, 315, 122]}, "seebeck_coefficient_with_scattering_by_density_of_states_microvolt_per_K": {"300 K": [573, 376, 190, 16], "600 K": [644, 446, 248, 48], "900 K": [680, 481, 283, 82]}, "seebeck_coefficient_by_axis_microvolt_per_K": {"best conducting": {"300 K": [612, 414, 219, 43], "600 K": [673, 474, 276, 84], "900 K": [710, 512, 314, 120]}, "second": {"300 K": [593, 395, 200, 31], "600 K": [658, 460, 262, 80], "900 K": [705, 506, 309, 123]}, "third": {"300 K": [640, 442, 244, 65], "600 K": [699, 501, 303, 116], "900 K": [742, 543, 345, 154]}}, "conductivity_over_relaxation_time_1e18_per_ohm_m_s": {"300 K": [0.022, 0.22, 2.1, 15], "600 K": [0.017, 0.17, 1.7, 12], "900 K": [0.012, 0.12, 1.2, 9.1]}, "conductivity_over_relaxation_time_by_axis_1e18_per_ohm_m_s": {"best conducting": {"300 K": [0.057, 0.57, 5.6, 41], "600 K": [0.044, 0.44, 4.3, 32], "900 K": [0.032, 0.32, 3.1, 23]}, "second": {"300 K": [0.0075, 0.074, 0.7, 4.0], "600 K": [0.005, 0.05, 0.48, 3.2], "900 K": [0.0034, 0.034, 0.33, 2.4]}, "third": {"300 K": [0.0019, 0.019, 0.2, 1.7], "600 K": [0.0018, 0.018, 0.18, 1.6], "900 K": [0.0015, 0.015, 0.15, 1.3]}}, "fermi_level_below_the_valence_band_top_eV": {"300 K": [-0.12, -0.06, 0.0, 0.13], "600 K": [-0.3, -0.18, -0.06, 0.11], "900 K": [-0.5, -0.32, -0.14, 0.07]}, "conductivity_mass_in_electron_masses": {"300 K": [1.3, 1.3, 1.3, 1.8], "600 K": [1.6, 1.7, 1.7, 2.3], "900 K": [2.3, 2.3, 2.4, 3.1]}, "seebeck_mass_in_electron_masses": {"300 K": [2.5, 2.5, 2.4, 1.4], "600 K": [2.0, 2.0, 1.9, 1.5], "900 K": [1.8, 1.8, 1.8, 1.5]}, "highest_power_factor_over_relaxation_time_1e10_W_per_m_K2_s": {"300 K": 11, "600 K": 16, "900 K": 17}, "doping_at_that_power_factor_per_cm3": {"300 K": 2e+20, "600 K": 3e+20, "900 K": 4e+20}, "seebeck_coefficient_at_that_power_factor_microvolt_per_K": {"300 K": 173, "600 K": 188, "900 K": 191}, "gap_of_these_bands_eV": 2.24}, "structure": {"cell": {"a": 15.162, "b": 7.577, "c": 10.027, "beta": 121.97}, "sites": [["Cs", "4i", 0.0878, 0, 0.3522], ["Cs", "4i", 0.3407, 0, 0.2186], ["Si", "4i", 0.3435, 0, 0.7997], ["Se", "4i", 0.1869, 0, 0.7687], ["Se", "4i", 0.3731, 0, 0.6072], ["Se", "8j", 0.0887, 0.2554, 0.0361]], "relaxed_in": "r²SCAN+rVV10", "starting_structure": "a measured one from the Crystallography Open Database"}, "ground_state": {"method": "r²SCAN+rVV10", "program": "dft", "energy_above_hull_meV_per_atom": 0, "magnetic_order": "none"}, "notes_on_the_results": {"notes": ["The bands have a gap of 2.24 eV, against a gap of 2.26 eV without spin–orbit coupling.", "Within 0.3 eV of their top, the valence bands have maxima at the zone-boundary point k = (1, 0, 0) (one valley), at Γ (one valley, 0.03 eV lower) and at Γ (one valley, 0.29 eV lower). Here k is in the reciprocal axes of the conventional cell. Valleys with a barrier of under 15 meV between them count as one. Where two bands cross, the interpolation can make the crossing look like a valley.", "The sums count the calculated bands' states within 1.2 eV of the band edges, with BoltzTraP2's limit on the Fermi function's argument (fd._FD_XMAX) set to 60. For the second set, our script finds the mean squared velocity at each energy in bins of 0.005 meV, on up to eight randomly shifted k-meshes.", "BoltzTraP2 interpolated the bands from 269 k-points that symmetry leaves distinct, and misses further points near the edges by about 1 meV. The crystal's lattice planes lie up to 8.5 Å apart, so each k-point near a band edge was put on a line of 16 across the zone, at right angles to those planes. As a check, the sums were repeated with lines of half as many, and with a Fourier series that is smoother from one line to the next, each time with other random shifts. That changes the given tables of Seebeck coefficients and conductivities by 2% or less, with a coefficient's size taken as at least 86 μV/K and at most 500.", "The values without an axis are for grains of all orientations side by side. In so low a symmetry the axes are the conductivity's principal ones, which are found anew at each doping and temperature. It can conduct under 5% as well along the third as it does at best, so the coefficient there is of little use."]}, "run_times": {"this_property": ["r²SCAN single point (14 atoms, 24 k-points): 12 s on 4 vCPUs (AMD EPYC).", "r²SCAN single point (14 atoms, 96 k-points): 11 s on 16 vCPUs (AMD EPYC).", "r²SCAN single point with band energies, 2 runs (14 atoms, 24 k-points): 15 s (bands at 60 k-points) and 17 s (bands at 38 k-points) on 16 vCPUs (AMD EPYC).", "r²SCAN single point with band energies (14 atoms, 24 k-points, bands at 10 k-points): 18 s on 4 vCPUs (AMD EPYC).", "r²SCAN+SOC single point with band energies, 2 runs (14 atoms, 24 k-points): 37 s (bands at 32 k-points) and 52 s (bands at 92 k-points) on 16 vCPUs.", "r²SCAN+SOC single point with band energies (14 atoms, 24 k-points, bands at 179 k-points): 3.9 min on 16 vCPUs (Intel Xeon).", "BoltzTraP2, band interpolation and Boltzmann transport, 3 runs (14 atoms, 15 bands): from 12 s (137 irreducible k-points) to 14 s (269 irreducible k-points) on 4 vCPUs (AMD EPYC), summing to 40 s.", "BoltzTraP2, band interpolation and search for valleys (14 atoms, 15 bands, 96 irreducible k-points): 3 s on 4 vCPUs (AMD EPYC).", "Together these used 1.7 vCPU-hours."]}}